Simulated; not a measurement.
{"formula": "AlN", "space_group": "P6_3mc", "property": "point defect", "of": {"defect": "N on Al's site"}, "method": {"name": "HSE06 supercell at one k-point, with the atoms relaxed from where r²SCAN left them after a search in PBEsol, and corrected for its size, with r²SCAN's changes of energy in a larger supercell of 156 atoms", "program": "VASP 6.6.1, with our DFT code for the band gap and the permittivities, and pydefect 0.10.1 for the correction", "known_error": "This sort of defect wasn't checked systematically, but donors' levels deeper than 0.1 eV were 0.3 eV from measured ones on average, and anion vacancies' 0.5 eV; those tests had no larger supercell and no relaxation in the hybrid."}, "notes": ["Charges from +2 to −4 were calculated, in a supercell of 64 atoms whose images lie 9.6 Å apart. There, at one mean-value k-point, away from Γ, VASP relaxed 26 defect structures with PBEsol, and then, with r²SCAN, the best at each charge that the defect held. A relaxation stops, often at its first step in the second functional, once it is predicted to gain under 4 meV more in the first or 8 meV in the second, and that gain is counted. One that runs out of steps may have up to 50 meV left. The size correction (after Kumagai and Oba) uses a static permittivity of 7.7 to 9.1 by axis.", "Only the nearest neighbours are listed, so longer bonds may be left out.", "The remaining notes are on the crystal's structure and ground state.", "The gap in r²SCAN is typically 20 to 30% too narrow, by our tests."], "caution": "Some of these results are doubtful; see the notes after them.", "structure": {"cell": {"a": 3.107, "c": 4.979}, "sites": [["Al", "2b", "1/3", "2/3", 0], ["N", "2b", "1/3", "2/3", 0.3816]], "relaxed_in": "r²SCAN", "starting_structure": "a measured one from the Crystallography Open Database"}, "values": {"host_band_gap_eV": 5.6, "stable_charges": null, "transition_levels": [{"charges": "+2/+1", "above_valence_band_eV": 1.35, "below_conduction_band_eV": 4.25}, {"charges": "+1/0", "above_valence_band_eV": 2.37, "below_conduction_band_eV": 3.23}, {"charges": "0/-1", "above_valence_band_eV": 2.81, "below_conduction_band_eV": 2.79}, {"charges": "-1/-3", "above_valence_band_eV": null, "below_conduction_band_eV": null}, {"charges": "-3/-4", "above_valence_band_eV": 5.27, "below_conduction_band_eV": 0.33}], "capture_of_a_carrier": {"charge_before": -1, "captures": "hole", "zero_phonon_line_eV": 2.81, "relaxation_energy_eV": 1.37, "mean_phonon_energy_meV": 65, "huang_rhys_factor": 21.0, "classical_barrier_to_nonradiative_capture_eV": 0.38, "emission_peak_if_radiative_eV": 1.44, "emission_width_at_300_K_eV": 0.76}}, "ground_state": {"method": "r²SCAN", "program": "our DFT code", "energy_above_hull_meV_per_atom": 0, "magnetic_order": "none"}, "notes_on_the_results": {"notes": ["VASP then relaxed the perfect cell and seven of the defect's structures in HSE06, on the same lattice. The perfect cell's atoms hardly moved. The valence-band top is the perfect cell's highest level, moved by r²SCAN's step from its k-point to the true top, and the gap of 5.6 eV is HSE06's by our DFT code.", "At a charge of −2 it was run only without spin, between two states that have spin. So a lower state there may have been missed, and the level that skips it isn't settled.", "With r²SCAN, VASP also relaxed the states that are stable or nearly so in a larger supercell, of 156 atoms whose images lie 12.3 Å apart, and corrected them likewise. That changed their energies by +0.01 eV at +2, +0.01 eV at +1, +0.12 eV at 0, +0.11 eV at −1, −0.30 eV at −2, 0.00 eV at −3 and +0.07 eV at −4. HSE06 wasn't run in that cell, and its energies at those charges are given the same changes. A still larger cell might move a level by up to as much again, either way.", "At a charge of −2 the larger supercell lowered the energy by 0.36 eV against the nearest other charges', so the first one was relaxed again with r²SCAN, from HSE06's structure. It ended 0.37 eV lower than before, in much the same form as the larger cell's. HSE06's own relaxation has already reached that form, so its energy at that charge is given a change of +0.06 eV instead, which is that of the nearest other charges.", "As the Fermi level rises through the gap, the defect's charge seems to go from +2 to +1, then 0, then −1, then −3, then −4. (+2/+1) lies 1.35 eV above the valence-band top and 4.25 eV below the conduction-band bottom. (+1/0) lies 2.37 eV above the valence-band top and 3.23 eV below the conduction-band bottom. (0/−1) lies 2.81 eV above the valence-band top and 2.79 eV below the conduction-band bottom. (−1/−3) isn't settled, and came out 3.74 eV above the valence-band top and 1.86 eV below the conduction-band bottom. It takes more than one electron at once, but there the charge −2 lies 0.07 eV higher, so near that a negative U isn't shown. (−3/−4) lies 5.27 eV above the valence-band top and 0.33 eV below the conduction-band bottom.", "Counting from the valence-band top, the study from r²SCAN's energies, in the same gap, has (+2/+1) at 1.28 eV; (+1/0) at 2.49 eV; (0/−1) at 2.78 eV; (−1/−3) at 3.78 eV; (−3/−4) at 5.32 eV.", "At a charge of +2, it has 4 N at 1.56 Å, where Al had 4 N at 1.89 Å. At a charge of +1, with one unpaired electron and 82% of the atoms' spin on two N, it has 3 N at 1.49 Å, where Al had 4 N at 1.89 Å, and lies 0.3 Å off the site. At a charge of 0, it has 3 N at 1.56 Å, where Al had 4 N at 1.89 Å. At a charge of −1, with one unpaired electron and 75% of the atoms' spin on one N, it has 2 N at 1.46 Å, where Al had 4 N at 1.89 Å, and lies 0.7 Å off the site. At a charge of −3, with one unpaired electron and 66% of the atoms' spin on one N, it has 1 N at 1.42 Å, where Al had 4 N at 1.89 Å, and lies 1.4 Å off the site.", "At a charge of −2 it can rearrange, but the best such structure that was found misses being stable by 0.07 eV where it comes nearest: it has 2 N at 1.58 Å, where Al had 4 N at 1.89 Å, and lies 1.0 Å off the site.", "The defect's own relaxation in HSE06 gained 0.01 eV at +2, 0.01 eV at +1, 0.02 eV at 0, 0.05 eV at −1, 0.45 eV at −2, 0.01 eV at −3 and 0.01 eV at −4.", "At a charge of −1 the defect can capture a hole from the valence-band top, which frees 2.81 eV. The atoms then move, by 3.9 amu^½ Å in mass-weighted distance, and give 1.37 eV to phonons, so the emission peaks at 1.44 eV. Of that relaxation, 0.25 eV is the correction for the cell's size, mostly for the ions' polarisation beyond it. The motion and its forces are only those within the cell. By the forces that set off that motion, the phonons' mean energy is 65 meV, and so the Huang–Rhys factor is 21. That makes the band 0.70 eV wide at half its height in the cold, and 0.76 eV at 300 K. The two states' parabolas cross 0.38 eV up, which is the classical barrier to capture without light. Any error in HSE06's gap passes into these energies. Stiff modes rule the phonons' mean energy, so the Huang–Rhys factor is a lower bound. In our one test, HSE06 put the emission of C in GaN 0.6 eV too low.", "HSE06 often makes so wide a gap too narrow, by a few tenths of an eV or, in the widest, by over 2 eV, so levels may lie further from one edge or both than is given, and one just inside the true gap may be missed.", "The remaining notes are on the crystal's structure and ground state.", "Only estimates put some other structures of this formula higher, so one may still be lower. They rest partly on a stored DFT result in our DFT code's r²SCAN, and partly on structures that a learned potential relaxed, and DFT didn't."]}, "run_times": {"this_property": ["Our DFT code, r²SCAN single point (4 atoms, 320 k-points): 4 s on 4 vCPUs (AMD EPYC).", "Our DFT code, HSE06 single point (4 atoms, 144 k-points): 3 s on 16 vCPUs (AMD EPYC).", "Our DFT code, r²SCAN single point with band energies (4 atoms, 600 k-points, bands at 4 k-points): 4 s on 4 vCPUs (AMD EPYC).", "Our DFT code, r²SCAN DFPT Γ-point phonons, permittivity and Born charges with their ground state (4 atoms, 320 k-points, 320-point k-mesh for the density and further k-points of its own for the field's response): 8 s on 4 vCPUs (Intel Xeon).", "pydefect, finite-size charge corrections, 41 runs: 2 to 3 s each on 4 vCPUs, summing to 90 s.", "Its runs, timed or not, include those on the perfect crystal, and the semilocal search for the defect's structures."]}}